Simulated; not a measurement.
{"formula": "PbF2", "space_group": "Fm-3m", "property": "the elastic constants, and the bulk, shear and Young's moduli", "method": {"name": "small strains, starting from the crystal as relaxed in LDA", "program": "our DFT code", "run_in": "LDA", "as_run": ["Our DFT code strained the relaxed crystal, in LDA."], "in_general": "The cell is strained slightly along each independent direction, its atoms are relaxed, and the elastic constants are read from the stresses, in the ground state's own method and magnetic order. The moduli are Hill's means for a dense polycrystal at 0 K. They say how a perfect crystal gives at first, and nothing of when it yields or breaks. Our DFT code, VASP or ABINIT gives the forces and stresses, and our own scripts fit the constants to them. Outside our DFT code they also relax the atoms, and they correct VASP's stress for its cutoff."}, "notes": ["Our DFT code strained the relaxed crystal, in LDA."], "values": {"bulk_modulus_in_GPa": 88, "shear_modulus_in_GPa": 25, "Young's_modulus_in_GPa": 69}, "structure": {"cell": {"a": 5.812}, "sites": [["Pb", "4a", 0, 0, 0], ["F", "8c", 0.25, 0.25, 0.25]], "relaxed_in": "LDA", "starting_structure": "a measured one from the Crystallography Open Database"}, "notes_on_the_results": {"notes": ["Elastic constants in GPa (atoms relaxed under strains of about 1%): C₁₁ = 124, C₁₂ = 70.0, C₄₄ = 24.4.", "A polycrystal, by Hill's mean: bulk modulus 87.9 GPa, shear modulus 25.4 GPa, Young's modulus 69.5 GPa, Poisson's ratio 0.37."]}, "run_times": {"this_calculation": ["Our DFT code, LDA relaxation in a fixed cell for the elastic constants, 2 runs (3 atoms, 7×7×7 k-mesh, 3 steps): 9 s each on 4 vCPUs (Intel Xeon)."]}}